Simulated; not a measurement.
{"formula": "Ti6RuSb2", "space_group": "P-62m", "property": "Bader charges", "method": {"name": "r²SCAN, with Bader's analysis of the density", "program": "our DFT code", "known_error": "In our tests on over 100 crystals, our DFT code's and VASP's mean charges of an element differed by 0.01 e in the median, and by about 0.3 e at most, in perchlorates, where our DFT code's match a calculation with all the electrons."}, "notes": ["A Bader charge is not an oxidation state: in a salt it's usually smaller, and in an alloy it also counts how the atoms share the space.", "Our own script averages the atoms' charges, and gives any maximum of the density on a bond between two like atoms of a non-metal or metalloid to those atoms.", "Electrons between the atoms, as in an electride, count as an atom's unless the density has a maximum there.", "The values leave out spin–orbit coupling."], "caution": "The crystal's structure or ground state is in some doubt; see the notes after the results.", "values": {"mean_charges_e": {"Ti": 1.05, "Ru": -2.66, "Sb": -1.83}, "mean_basin_volumes_Å3": {"Ti": 12.6, "Ru": 26.7, "Sb": 29.3}}, "structure": {"cell": {"a": 7.386, "c": 3.407}, "sites": [["Ti", "3f", 0.3959, 0, 0], ["Ti", "3g", 0.7515, 0, 0.5], ["Ru", "1a", 0, 0, 0], ["Sb", "2d", "1/3", "2/3", 0.5]], "relaxed_in": "r²SCAN", "starting_structure": "a calculated one from the Open Quantum Materials Database"}, "ground_state": {"method": "r²SCAN", "program": "our DFT code", "energy_above_hull_meV_per_atom": 92, "magnetic_order": "antiferromagnetic", "kind_of_order_is_decided_in_this_method": false}, "notes_on_the_results": {"notes": ["The remaining notes are on the crystal's structure and ground state.", "The magnetic order is undecided, since the lowest states are too close to rank with confidence. DFT often gives a metal weak moments that the real one lacks, so this one's may not be real."]}, "run_times": {"this_property": ["Our DFT code, r²SCAN single point with Bader charges (18 atoms, 392 k-points, spin-polarised): 96 s on 16 vCPUs (AMD EPYC)."]}}